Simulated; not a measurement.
{"formula": "CuGe12Si16P3", "space_group": "P1", "property": "band gap under pressure", "method": {"name": "r²SCAN, from cells of slightly less and more volume with the shape and atoms relaxed, at 0 K", "program": "dft", "known_error": "In our tests of r²SCAN on nine mostly stiff crystals without moments, the gap's dE/d ln V was on average 1.0 eV from the measured one and its dE/dP 7 meV per GPa, though a soft crystal's error per GPa can be many times that."}, "notes": ["The remaining notes are on the crystal's structure and ground state.", "In an intermetallic compound, boride, carbide or silicide of a transition metal, the gap in r²SCAN can be too wide as well as too narrow."], "caution": "Some of these results are doubtful; see the notes after them.", "values": {"gap_slope_with_pressure_meV_per_GPa": 5.1, "gap_slope_with_log_volume_eV": -0.44, "least_direct_gap_slope_with_log_volume_eV": -2.43, "hydrostatic_bulk_modulus_GPa": 85.9}, "structure": {"cell": {"a": 6.719, "b": 10.271, "c": 10.274, "alpha": 81.73, "beta": 83.77, "gamma": 70.95}, "sites": [["Cu", "1a", 0.0025, 0.0008, -0.0011], ["Ge", "1a", 0.3537, 0.8012, 0.3449], ["Ge", "1a", 0.3541, 0.6704, 0.7226], ["Ge", "1a", 0.3643, 0.2878, 0.852], ["Ge", "1a", 0.486, 0.1821, 0.4218], ["Ge", "1a", 0.4929, 0.5605, 0.2978], ["Ge", "1a", 0.4986, 0.0463, 0.8004], ["Ge", "1a", 0.8581, 0.6127, 0.9139], ["Ge", "1a", 0.8601, 0.3513, 0.6588], ["Ge", "1a", 0.8801, 0.9806, 0.8011], ["Ge", "1a", 0.9755, 0.3707, 0.8706], ["Ge", "1a", 0.9828, 0.1142, 0.605], ["Ge", "1a", 0.9866, 0.5002, 0.486], ["Si", "1a", 0.3584, 0.0408, 0.5968], ["Si", "1a", 0.359, 0.5483, 0.0939], ["Si", "1a", 0.3618, 0.168, 0.2119], ["Si", "1a", 0.3629, 0.4191, 0.4711], ["Si", "1a", 0.4845, 0.4311, 0.6757], ["Si", "1a", 0.4899, 0.8114, 0.5496], ["Si", "1a", 0.5006, 0.312, 0.0503], ["Si", "1a", 0.5027, 0.9304, 0.1684], ["Si", "1a", 0.861, 0.7349, 0.5354], ["Si", "1a", 0.8641, 0.1051, 0.3976], ["Si", "1a", 0.8716, 0.8633, 0.153], ["Si", "1a", 0.8713, 0.4782, 0.2801], ["Si", "1a", 0.9752, 0.8718, 0.36], ["Si", "1a", 0.9745, 0.7547, 0.7368], ["Si", "1a", 0.9838, 0.6295, 0.1183], ["Si", "1a", 0.9862, 0.2481, 0.2291], ["P", "1a", 0.3529, 0.9194, 0.9779], ["P", "1a", 0.4792, 0.6939, 0.9305], ["P", "1a", 0.8644, 0.2235, 0.0376]], "relaxed_in": "r²SCAN", "starting_structure": "a calculated one from the Open Quantum Materials Database"}, "ground_state": {"method": "r²SCAN", "program": "dft", "energy_above_hull_meV_per_atom": 70, "band_gap_eV": 0.25, "magnetic_order": "none"}, "notes_on_the_results": {"notes": ["With 1% less and more volume (steps of 0.01 in ln V), and the shape and atoms relaxed, the pressure changes by +0.88 and −0.84 GPa, which is a bulk modulus of 85.9 GPa. Each 1% of volume changes a by 0.33%, b by 0.33% and c by 0.34%, and the angles too.", "The r²SCAN gap changes by +4 meV when squeezed and by −5 meV when stretched, so dE/d ln V is −0.44 eV and dE/dP is 5.1 meV per GPa.", "The least direct gap changes by +24 meV when squeezed and by −24 meV when stretched, so its dE/d ln V is −2.43 eV and its dE/dP is 28.3 meV per GPa.", "A slope of under 1 eV in the volume is within the method's error, so even its sign is unsure."]}, "run_times": {"this_property": ["r²SCAN relaxation in a fixed cell, 9 runs (32 atoms, 72 k-points): from 61 s (1 step) to 2.7 min (5 steps) on 16 vCPUs (AMD EPYC), summing to 18 min.", "r²SCAN single point with band energies, 3 runs (32 atoms, bands at 129 k-points): from 87 s (40 k-points) to 99 s (45 k-points) on 16 vCPUs (AMD EPYC), summing to 4.5 min.", "Together these used 6.0 vCPU-hours."]}}